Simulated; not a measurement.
{"formula": "Ba3Hf2O7", "space_group": "I4/mmm", "property": "point defect", "of": {"defect": "interstitial O"}, "method": {"name": "HSE06 supercell at one k-point, with the atoms held where r²SCAN left them after a search in PBEsol, and corrected for its size", "program": "VASP 6.6.1, with our DFT code for the band gap and the permittivities, and pydefect 0.10.1 for the correction"}, "notes": ["Charges from +2 to −2 were calculated, in a supercell of 108 atoms whose images lie 12.5 Å apart. There, at one mean-value k-point, away from Γ, VASP relaxed 16 defect structures with PBEsol, and then, with r²SCAN, the best at each charge that the defect held. A relaxation stops, often at its first step in the second functional, once it is predicted to gain under 4 meV more in the first or 8 meV in the second, and that gain is counted. One that runs out of steps may have up to 50 meV left. The size correction (after Kumagai and Oba) uses a static permittivity of 22 to 34 by axis.", "Each charge's spin was chosen at a k-point that splits degenerate levels, and in PBEsol unless another came close there, so a higher one may be the true one. Only its likeliest places were calculated, so a lower one may have been missed. Only the nearest neighbours are listed, so longer bonds may be left out.", "The remaining notes are on the crystal's structure and ground state.", "The gap in r²SCAN is typically 20 to 30% too narrow, by our tests."], "caution": "Some of these results are doubtful; see the notes after them.", "values": {"host_band_gap_eV": 5.19, "stable_charges": [0, -2], "transition_levels": [{"charges": "0/-2", "above_valence_band_eV": 2.6, "below_conduction_band_eV": 2.59}]}, "structure": {"cell": {"a": 4.174, "c": 21.815}, "sites": [["Ba", "2a", 0, 0, 0], ["Ba", "4e", 0, 0, 0.1861], ["Hf", "4e", 0, 0, 0.4032], ["O", "2b", 0, 0, 0.5], ["O", "4e", 0, 0, 0.3078], ["O", "8g", 0, 0.5, 0.0958]], "relaxed_in": "r²SCAN", "starting_structure": "a calculated one from the Materials Project"}, "ground_state": {"method": "r²SCAN", "program": "our DFT code", "energy_above_hull_meV_per_atom": 0, "magnetic_order": "none"}, "notes_on_the_results": {"notes": ["VASP then ran HSE06 on four of the defect's structures and on the perfect cell, with the atoms held. Those are the states that were stable in r²SCAN or might become so, and the hybrid hasn't tested any other charge. The valence-band top is the perfect cell's highest level, moved by r²SCAN's step from its k-point to the true top, and the gap of 5.2 eV is HSE06's by our DFT code. These values leave out spin–orbit coupling, which narrows the ground state's gap by 0.04 eV.", "A carrier is widely spread in the hybrid. In so small a cell its exchange with itself and the size correction then make its level too deep, so that isn't settled.", "A charge of +1 isn't counted, since its last carriers are probably the band's own, which only so small a cell holds near the defect.", "As the Fermi level rises through the gap, the defect's charge seems to go from +1 to 0, then −2. (+1/0) isn't settled, and came out 0.18 eV above the valence-band top and 5.01 eV below the conduction-band bottom. (0/−2) lies 2.60 eV above the valence-band top and 2.59 eV below the conduction-band bottom. It takes more than one electron at once (negative U), and there the charge −1 lies 0.53 eV higher.", "Counting from the valence-band top, the study from r²SCAN's energies, in the same gap, has (0/−2) at 2.50 eV.", "At a charge of −2, it has 4 Ba at 2.44 Å and 4 O at 2.84 Å. At a charge of 0, it has 1 O at 1.48 Å, and one O atom has moved 0.7 Å away from it. At a charge of +1, with one unpaired electron and 54% of the atoms' spin on five O, it has 1 O at 1.47 Å, and one O atom has moved 0.7 Å away from it.", "At a charge of +1, HSE06 leaves a force of 1.2 eV/Å, net of any in the perfect cell, on an atom, so that state might gain up to some tenths of an eV by relaxing. At a charge of +1 a carrier has a wide orbital, which in so small a cell gains up to 0.08 eV too much by exchange with itself, so it may be bound that much less.", "HSE06 often makes so wide a gap too narrow, by a few tenths of an eV or, in the widest, by over 2 eV, so levels may lie further from one edge or both than is given, and one just inside the true gap may be missed."], "on_the_method": {"known_error": "This sort of defect wasn't checked systematically, but donors' levels deeper than 0.1 eV were 0.3 eV from measured ones on average, and anion vacancies' 0.5 eV."}}, "run_times": {"this_property": ["Our DFT code, r²SCAN single point (12 atoms, 64 k-points): 14 s on 4 vCPUs (AMD EPYC 7R43).", "Our DFT code, HSE06 single point with band energies (12 atoms, 25 k-points, bands at 5 k-points): 24 s on 16 vCPUs (AMD EPYC).", "Our DFT code, r²SCAN single point with band energies (12 atoms, 147 k-points, bands at 4 k-points): 14 s on 4 vCPUs (Intel Xeon Platinum 8488C).", "Our DFT code, r²SCAN DFPT Γ-point phonons, permittivity and Born charges with their ground state (12 atoms, 64 k-points, further k-points of its own for the field's response): 27 s on 16 vCPUs (Intel Xeon).", "pydefect, finite-size charge corrections, 18 runs: 2 to 3 s each on 4 vCPUs, summing to 43 s.", "Its runs, timed or not, include those on the perfect crystal, and the semilocal search for the defect's structures."]}}